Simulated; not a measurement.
{"formula": "Cd4Te3Se", "space_group": "Pmm2", "property": "Seebeck coefficient against doping and temperature", "of": {"carriers": "electrons"}, "method": {"name": "Boltzmann equation at a constant relaxation time, on HSE06's bands with spin–orbit coupling, as our own script fitted them to its levels and r²SCAN's", "program": "The DFT code and BoltzTraP2 26.3.1", "known_error": "In our tests on 16 doped crystals with gaps under 1 eV in r²SCAN, it missed 66 measured coefficients by 20 μV/K in the median, and nine in ten by under 70. Our checks add no k-points between the lines that a note describes, so a value can occasionally be off by several times what they show, above all where many bands cross near an edge, as in a supercell."}, "notes": ["Each mass is that of one parabolic band with as many electrons and the same conductivity or Seebeck coefficient.", "The values without an axis are for grains of all orientations side by side.", "While one sign of carrier conducts, the coefficient depends on how the relaxation time changes with energy, and not on its length. The second set of values has scattering in proportion to the density of states, which in doped crystals missed measurements by more, nearly always falling short, and sometimes had the wrong sign.", "The highest power factor is sought among the dopings of 10¹⁷ to 10²¹ per cm³ that give the coefficient the carriers' own sign, and leave the Fermi level within 0.5 eV of the gap.", "Doping only moves the Fermi level in the static crystal's bands, which is crude at 10²¹ per cm³. Phonon drag and polarons are left out, and whether the crystal can be so doped or so heated isn't calculated.", "The remaining notes are on the crystal's structure and ground state.", "Without spin–orbit coupling, a narrow gap in r²SCAN+rVV10 of a compound of Sb, Te, Hg or Tl can be too wide as well as too narrow.", "With spin–orbit coupling a gap in r²SCAN+rVV10 is usually too narrow, so it needn't be nearer the real one than the gap without."], "caution": "Some of these results are doubtful; see the notes after them.", "values": {"net_doping_per_cm3": [1e+18, 1e+19, 1e+20, 1e+21], "seebeck_coefficient_microvolt_per_K": {"300 K": [-205, -68, null, null], "600 K": [-295, -126, null, null], "900 K": [-352, -172, null, null]}, "seebeck_coefficient_with_scattering_by_density_of_states_microvolt_per_K": {"300 K": [-158, -35, null, null], "600 K": [-238, -75, null, null], "900 K": [-289, -111, null, null]}, "seebeck_coefficient_by_axis_microvolt_per_K": {"a": {"300 K": [-205, -68, null, null], "600 K": [-295, -126, null, null], "900 K": [-352, -172, null, null]}, "b": {"300 K": [-205, -68, null, null], "600 K": [-295, -126, null, null], "900 K": [-352, -172, null, null]}, "c": {"300 K": [-205, -68, null, null], "600 K": [-295, -126, null, null], "900 K": [-353, -172, null, null]}}, "conductivity_over_relaxation_time_1e18_per_ohm_m_s": {"300 K": [0.26, 2.2, null, null], "600 K": [0.24, 2.1, null, null], "900 K": [0.21, 2.0, null, null]}, "conductivity_over_relaxation_time_by_axis_1e18_per_ohm_m_s": {"a": {"300 K": [0.26, 2.2, null, null], "600 K": [0.23, 2.1, null, null], "900 K": [0.21, 2.0, null, null]}, "b": {"300 K": [0.26, 2.2, null, null], "600 K": [0.23, 2.1, null, null], "900 K": [0.21, 2.0, null, null]}, "c": {"300 K": [0.26, 2.3, null, null], "600 K": [0.24, 2.2, null, null], "900 K": [0.22, 2.0, null, null]}}, "undoped_seebeck_coefficient_microvolt_per_K": {"600 K": -670, "900 K": -451}, "undoped_seebeck_coefficient_with_scattering_by_density_of_states_microvolt_per_K": {"600 K": -975, "900 K": -652}, "undoped_seebeck_coefficient_by_axis_microvolt_per_K": {"a": {"600 K": -508, "900 K": -352}, "b": {"600 K": -815, "900 K": -543}, "c": {"600 K": -712, "900 K": -470}}, "undoped_conductivity_over_relaxation_time_1e18_per_ohm_m_s": {"600 K": 3.9e-05, "900 K": 0.0031}, "undoped_conductivity_over_relaxation_time_by_axis_1e18_per_ohm_m_s": {"a": {"600 K": 4.2e-05, "900 K": 0.0033}, "b": {"600 K": 3.6e-05, "900 K": 0.0029}, "c": {"600 K": 3.8e-05, "900 K": 0.0031}}, "undoped_carriers_of_each_sign_per_cm3": {"600 K": 140000000000000.0, "900 K": 1.2e+16}, "fermi_level_above_the_conduction_band_bottom_eV": {"300 K": [0.02, 0.15, null, null], "600 K": [-0.04, 0.13, null, null], "900 K": [-0.12, 0.1, null, null]}, "conductivity_mass_in_electron_masses": {"300 K": [0.11, 0.13, null, null], "600 K": [0.12, 0.13, null, null], "900 K": [0.13, 0.14, null, null]}, "seebeck_mass_in_electron_masses": {"300 K": [0.1, 0.11, null, null], "600 K": [0.11, 0.11, null, null], "900 K": [0.11, 0.12, null, null]}, "highest_power_factor_over_relaxation_time_1e10_W_per_m_K2_s": {"300 K": 1.2, "600 K": 3.4, "900 K": 6.1}, "doping_at_that_power_factor_per_cm3": {"300 K": 3e+18, "600 K": 9e+18, "900 K": 2e+19}, "seebeck_coefficient_at_that_power_factor_microvolt_per_K": {"300 K": -135, "600 K": -133, "900 K": -135}, "gap_of_these_bands_eV": 1.16}, "structure": {"cell": {"a": 4.538, "b": 9.084, "c": 6.394}, "sites": [["Cd", "1a", 0, 0, 0], ["Cd", "1b", 0, 0.5, 0.0353], ["Cd", "2h", 0.5, 0.2618, 0.5], ["Te", "1c", 0.5, 0, 0.2603], ["Te", "2g", 0, 0.2581, 0.7595], ["Se", "1d", 0.5, 0.5, 0.2581]], "relaxed_in": "r²SCAN+rVV10", "starting_structure": "a calculated one from the Materials Project"}, "ground_state": {"method": "r²SCAN+rVV10", "program": "dft", "energy_above_hull_meV_per_atom": 8, "magnetic_order": "none"}, "notes_on_the_results": {"notes": ["The bands are r²SCAN's, corrected by a fit to HSE06's own levels at 38 k-points. Near the edges the fit misses a point that is left out of it by about 1 meV, on average.", "The bands have a gap of 1.16 eV, against a gap of 0.82 eV in r²SCAN with spin–orbit coupling.", "Within 0.3 eV of their bottom, the conduction bands have minima at Γ (one valley).", "The sums count the calculated bands' states within 1.2 eV of the band edges, with BoltzTraP2's limit on the Fermi function's argument (fd._FD_XMAX) set to 60. For the second set, our script finds the mean squared velocity at each energy in bins of 0.005 meV, on up to eight randomly shifted k-meshes.", "BoltzTraP2 interpolated the bands from 618 k-points that symmetry leaves distinct, and misses further points near the edges by about 1 meV. The crystal's lattice planes lie up to 9.1 Å apart, so each k-point near a band edge was put on a line of 16 across the zone, at right angles to those planes. As a check, the sums were repeated with lines of half as many, and with a Fourier series that is smoother from one line to the next, each time with other random shifts. That changes the given tables of Seebeck coefficients and conductivities by 1% or less, with a coefficient's size taken as at least 86 μV/K and at most 500.", "The undoped values hang on the gap, and the coefficient above all on the assumption that electrons and holes have the same relaxation time. At 600 and 900 K they hold only for a perfect crystal, since a real one's defects can outnumber so few carriers. At 300 K so few carriers cross the gap that they aren't given.", "A null Seebeck coefficient at one doping is where the Fermi level would lie over 0.5 eV beyond the gap, which wasn't calculated."]}, "run_times": {"this_property": ["r²SCAN single point, 2 runs (8 atoms): 12 s (36 k-points) and 19 s (140 k-points) on 4 vCPUs.", "r²SCAN single point with band energies, 2 runs (8 atoms, 36 k-points): 8 s (bands at 4 k-points) and 22 s (bands at 78 k-points) on 4 vCPUs (AMD EPYC 9R45).", "r²SCAN+SOC single point with band energies, 9 runs (8 atoms, 36 k-points): from 17 s (bands at 14 k-points) to 1.9 min (bands at 93 k-points) on 16 vCPUs, summing to 10 min.", "r²SCAN+SOC single point with band energies (8 atoms, 36 k-points, bands at 8 k-points): 35 s on 4 vCPUs (AMD EPYC).", "Gaussian-process model of a hybrid's correction to the bands, 3 runs: 2 s each on 4 vCPUs (Intel Xeon), summing to 6 s.", "HSE06+SOC single point with band energies, 2 runs (8 atoms, 18 k-points, light settings): 4.2 min (bands at 12 k-points) and 6.3 min (bands at 18 k-points) on 16 vCPUs.", "BoltzTraP2, band interpolation and Boltzmann transport, 3 runs (8 atoms, 10 bands): from 20 s (370 irreducible k-points) to 30 s (618 irreducible k-points) on 4 vCPUs (AMD EPYC), summing to 71 s.", "BoltzTraP2, band interpolation and search for valleys (8 atoms, 10 bands, 162 irreducible k-points): 9 s on 4 vCPUs (AMD EPYC).", "Together these used 5.8 vCPU-hours."]}}